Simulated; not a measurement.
{"property": "adsorption energy", "adsorbate": "N", "adsorbate_name": "nitrogen atom", "adsorbate_formula": "N", "surface": "bare rutile GeO₂(110)", "series": ["Adsorption of single atoms on bare rutile GeO₂(110), changing the element", "Adsorption of NHx on bare rutile GeO₂(110), changing the number of H", "Adsorption of N on the bare (110) faces of rutile oxides, changing the metal"], "definition": "The energy of the slab with one adsorbate, less those of the relaxed clean slab and the free adsorbate, so that a negative one means binding. It has no zero-point, thermal or spin–orbit term.", "method": "Plane-wave PAW DFT, with a dipole correction and Gaussian smearing of 0.01 eV, extrapolated to none. r²SCAN+rVV10 relaxed the slabs at a cutoff of 570 eV with the Γ point. rev-vdW-DF2, RPBE-D3, HSE06-D3 and ωB97M-V are self-consistent single points on those structures, at 510 eV (570 for ωB97M-V). D3 is the dftd3 library's, with zero damping for RPBE and Becke–Johnson damping for HSE06. The free adsorbate is in a box, at Γ. The DFT code's cutoffs are the middle of a smooth edge, and its single points have its search for lower electronic states. Its runs with the adsorbate are spin-polarised, with the total moment held.", "slab": "The slab was cut from the bulk crystal, with 4 trilayers, of which the lowest 2 are held. Its back is bare and relaxed. Its cell has 96 O and 48 Ge, and one adsorbate on one side, which is 0.93 per nm².", "search": "The learned potential PET-MAD with D3 proposed poses from 64 starts and 8 further moves. DFT took a few steps in 14 trials, starting with 1 or 3 unpaired electrons, and went on to relax 4. The search didn't look for reactions with the surface or for sites beneath it, which may lie lower. Starts were put in contact, so a barrier may lie between the gas and a structure here.", "known_errors": "Against 25 measured energies of small molecules on bare MgO, TiO₂ and ZnO, r²SCAN+rVV10 passed our check. It missed them by 0.12 eV on average (20% of their mean), always binding too strongly, and changes between like cases by 0.08 eV (23%). The other methods' errors in the energies were 9% in rev-vdW-DF2, 17% in RPBE-D3, 24% in HSE06-D3 and 19% in ωB97M-V. None of those adsorbates was a radical or a reactive fragment, so this case counts as unchecked. In 76 adsorptions of molecules on silicon and, less often, its oxide and nitride, mostly weak ones, the mean differences from our values corrected to CCSD(T) were 8% (0.05 eV) for r²SCAN+rVV10, 10% for rev-vdW-DF2, 12% for ωB97M-V, 15% for RPBE-D3 and 17% for HSE06-D3. In 70 random cases, two searches that were at least as thorough as this one differed by over 0.05 eV in five (by up to 1.2 eV, or about 50%), and in a sixth only one of them found a minimum with the molecule whole. So a lower structure is missed in a few per cent or more. In 25 cases, 1.3 to 2 times the area moved the energy by 0.02 eV on average (1%), and 0.19 at most. In 27 cases on nine crystalline faces, a slab half as thick again moved it by 0.01 eV on average (1%) and 0.08 at most, but on rutile TiO₂(110) the thickness moved it by up to 0.3 eV (12%).", "notes": ["Binding on this face changes with the number of layers. On the bare slab, split water is bound about 0.1 eV (7%) more weakly than with five or six."], "adsorption_energy_eV": {"r²SCAN+rVV10": -1.11, "rev-vdW-DF2": -1.48, "RPBE-D3": -1.28, "HSE06-D3": -1.07, "ωB97M-V": -0.89}, "the_same_from_half_of_N2_eV": {"r²SCAN+rVV10": 3.69, "rev-vdW-DF2": 3.68, "RPBE-D3": 3.78, "HSE06-D3": 3.84, "ωB97M-V": 4.11}, "in_r²SCAN+rVV10": {"geometry": {"about": "A bond here is a distance within 0.4 Å of the sum of two covalent radii, or 0.3 Å with H.", "binding": "It is bonded to 1 Ge and 1 O of the surface.", "bonds_to_the_surface": {"adsorbate N to surface O (which had bonds to 2 Ge)": {"ang": [1.43], "bond_index_ICOBI": [1.07]}, "adsorbate N to surface Ge (which had bonds to 5 O)": {"ang": [2.01], "bond_index_ICOBI": [0.72]}}, "height_of_its_lowest_N_over_the_outermost_O_ang": 0.46, "largest_move_in_the_slab_but_for_H_ang": {"O": 0.45}, "shortest_distance_to_its_periodic_images_ang": 10.62}, "parts_of_the_energy_eV": {"straining_the_slab": 2.11, "joining_the_two_in_those_shapes": -3.22}, "rVV10's_term_within_the_whole_eV": -0.13, "bader_charges_e": {"net_on_the_adsorbate's_atoms": -0.23, "at_its_closest_bonds_before_and_after": {"surface O (which had bonds to 2 Ge)": [-1.23, -0.84], "surface Ge (which had bonds to 5 O)": [2.53, 2.38]}}, "shift_of_the_vacuum_level_on_adsorption_eV": 0.06, "moments_muB": {"free_adsorbate": 3.0, "clean_slab": 0.0, "slab_with_the_adsorbate": 1.0, "of_which_on_the_adsorbate_by_hirshfeld": 0.82}, "vibrations": {"about": "Harmonic and unscaled. The slab is fixed but for atoms bonded to the adsorbate (unless 6.5 or more times as heavy as their partner), so some modes are partly the slab's. The zero-point change is with all of it fixed. The adsorbed list has only modes with over 12% of their kinetic energy on the adsorbate. Modes against the surface are rough, and those under 100 cm⁻¹ aren't listed.", "adsorbed_per_cm": [807], "change_of_zero_point_energy_on_adsorption_eV": 0.08}, "other_relaxed_structures": [{"binding": "It is bonded to 1 O of the surface.", "closest_bonds": ["adsorbate N to surface O (which had bonds to 2 Ge), 1.31 Å"], "moment_muB": 3.0, "energy_from_the_same_zero_eV": null, "why_null": "It probably puts electrons in the slab's conduction band, for which Γ alone is too coarse."}, {"binding": "It has become NO (with O from the slab, with no bond to the surface). Within the slab 2 Ge–O bonds opened.", "energy_from_the_same_zero_eV": null, "why_null": "It probably puts electrons in the slab's conduction band, for which Γ alone is too coarse."}], "structure": {"about": "In Å, from the slab's nearest atom, with z along the outward normal.", "cell_ang": [[10.619, 0.0, 0.0], [3.333, 10.083, 0.0], [0.0, 0.0, 29.0]], "adsorbate": ["N 0.79 -1.09 0.46"], "nearest_atoms_of_the_slab": ["O 0.00 0.00 0.00", "Ge 1.44 -1.99 -1.22", "O 2.10 -0.19 -1.52", "O -0.48 -2.05 -1.52", "Ge 0.99 1.26 -1.23", "Ge -1.51 -0.55 -1.23", "O 3.36 -2.13 -1.06", "O 0.97 -3.86 -1.06", "O 2.07 2.04 -0.04", "O -2.58 -1.33 -0.04", "O -0.32 0.45 -2.41", "Ge 3.90 -0.43 -1.50", "Ge -0.81 -3.83 -1.50", "O 1.57 -2.17 -3.18"]}}, "orbital_levels_from_the_vacuum_eV": {"about": "A thin slab's edges differ from a thick crystal's, and may be those of either face. An empty level within 1.2 eV of the vacuum is left out.", "r²SCAN+rVV10": {"clean_slab_over_the_whole_zone": {"highest_filled": -8.26, "lowest_empty": -5.97}, "free_adsorbate": {"highest_filled": -8.85, "lowest_empty": -3.11}, "with_the_adsorbate_on_the_mesh": {"highest_filled": -7.21, "lowest_empty": -5.99, "shares_of_those_on_the_adsorbate": [0.49, 0.0]}}, "HSE06": {"clean_slab_over_the_whole_zone": {"highest_filled": -9.12, "lowest_empty": -5.63}, "free_adsorbate": {"highest_filled": -9.79, "lowest_empty": -2.74}, "with_the_adsorbate_on_the_mesh": {"highest_filled": -7.88, "lowest_empty": -5.66, "shares_of_those_on_the_adsorbate": [0.51, 0.0]}}}, "runs_below": "They are those on the slab with its adsorbate, and any that ran out of memory. The references' had like inputs, and are left out with their warnings. The first steps were stopped after six on purpose, which the DFT code can call a failure.", "run_times": ["search for poses with the learned potential PET-MAD-S 1.6.0 and D3 (145 atoms): 756 s on 16 vCPUs (Intel Xeon).", "r²SCAN+rVV10 first steps from several poses in the DFT code, 4 runs (145 atoms): 297 to 2,170 s each on 8 vCPUs (AMD EPYC, Intel Xeon).", "r²SCAN+rVV10 relaxation, 3 runs (145 atoms): 128 to 296 s each on 8 vCPUs (Intel Xeon).", "r²SCAN+rVV10 forces at displaced structures, for vibrations, in the DFT code (145 atoms): 2,347 s on 8 vCPUs (Intel Xeon).", "r²SCAN+rVV10 single point, 3 runs (145 atoms): 172 to 578 s each on 8 vCPUs (AMD EPYC, Intel Xeon).", "rev-vdW-DF2 and RPBE single points (145 atoms): 234 s on 8 vCPUs (Intel Xeon).", "HSE06 single point (145 atoms): 1,254 s on 8 vCPUs (Intel Xeon).", "run in the DFT code that needed more memory: 1,172 s on 8 vCPUs (Intel Xeon).", "ωB97M-V single point (145 atoms): 2,055 s on 16 vCPUs (AMD EPYC)."]}